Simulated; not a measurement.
{"formula": "MgSO3", "space_group": "P2_1/c", "property": "electric field gradients and quadrupole couplings", "method": {"name": "r²SCAN", "program": "dft", "known_error": "In our tests on 74 crystals, 83 quadrupole couplings of various elements lay typically 10% from the measured ones, and within 25% four times in five, though small ones can be far off."}, "notes": ["The gradients are for atoms at rest. Vzz is the tensor's principal value of largest size. A coupling is the size of eQVzz/h, for the isotope's tabulated quadrupole moment Q (Stone, IAEA, INDC(NDS)-0833, 2021). A site's number counts its element's sites in the structure's order.", "The remaining notes are on the crystal's structure and ground state.", "The gap in r²SCAN is typically 20 to 30% too narrow, by our tests."], "values": {"sites": {"Mg": {"Vzz_1e21_V_per_m2": 1.67, "asymmetry": 0.55, "Vzz_axis": "at 88° to its shortest bond (to O)", "isotope": "25Mg", "quadrupole_coupling_size_MHz": 8.04, "highest_NQR_line_MHz": 2.29}, "S": {"Vzz_1e21_V_per_m2": -21.8, "asymmetry": 0.04, "isotope": "33S", "quadrupole_coupling_size_MHz": 36.5, "highest_NQR_line_MHz": 18.3}, "O1": {"Vzz_1e21_V_per_m2": 12.8, "asymmetry": 0.19, "isotope": "17O", "quadrupole_coupling_size_MHz": 7.91, "highest_NQR_line_MHz": 2.35}, "O2": {"Vzz_1e21_V_per_m2": 12.9, "asymmetry": 0.26, "isotope": "17O", "quadrupole_coupling_size_MHz": 7.96, "highest_NQR_line_MHz": 2.36}, "O3": {"Vzz_1e21_V_per_m2": 12.8, "asymmetry": 0.22, "isotope": "17O", "quadrupole_coupling_size_MHz": 7.91, "highest_NQR_line_MHz": 2.35}}}, "structure": {"cell": {"a": 4.294, "b": 8.72, "c": 6.426, "beta": 92.55}, "sites": [["Mg", "4e", 0.2281, 0.2251, 0.4652], ["S", "4e", 0.254, 0.5715, 0.2918], ["O", "4e", 0.0925, 0.1144, 0.1841], ["O", "4e", 0.2436, 0.1006, 0.7403], ["O", "4e", 0.3147, 0.652, 0.085]], "relaxed_in": "r²SCAN", "starting_structure": "a calculated one from the Materials Project"}, "ground_state": {"method": "r²SCAN", "program": "dft", "energy_above_hull_meV_per_atom": 106, "magnetic_order": "none"}, "notes_on_the_results": {"notes": ["The remaining notes are on the crystal's structure and ground state.", "Another structure of this formula, one from the Materials Project in space group R-3, lies 29 meV per atom below the crystal."]}, "run_times": {"this_property": ["r²SCAN single point with electric field gradients (20 atoms, 168 k-points): 8 s on 16 vCPUs (Intel Xeon)."]}}